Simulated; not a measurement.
{"formula": "TlBiNiCl6", "space_group": "P312", "property": "band gap", "method": {"name": "HSE06, without phonons or spin–orbit coupling, but for the values that name the coupling", "program": "dft", "known_error": "In our tests on 44 magnetic insulators of 3d metals, HSE06 missed the measured gap, mostly an edge of absorption, by 0.7 eV on average, and was usually too wide."}, "notes": ["Whether the gap is direct is judged in the zone of the magnetic cell, which is twice as large as the crystal's primitive cell and folds its bands.", "Excitations within a partly filled d shell can absorb light far below this gap.", "That is with the moments along c, and is only an estimate, since a magnet's band edges may be other states in the two methods.", "The remaining notes are on the crystal's structure and ground state.", "r²SCAN+U+rVV10 can choose the wrong magnetic order, or give one to a crystal that really has none."], "structure": {"cell": {"a": 6.691, "c": 6.778}, "sites": [["Tl", "1a", 0, 0, 0], ["Bi", "1d", "1/3", "2/3", 0.5], ["Ni", "1f", "2/3", "1/3", 0.5], ["Cl", "6l", 0.385, 0.0331, 0.7135]], "relaxed_in": "r²SCAN+U+rVV10 (U = 2.4 eV on Ni)", "starting_structure": "a calculated one from the Alexandria database"}, "values": {"band_gap_eV": 3.62, "gap_type": "indirect", "least_direct_gap_eV": 3.69, "band_gap_with_spin_orbit_eV": 3.46, "sizes_of_the_largest_moments_within_atomic_spheres_μB": {"Ni": 1.7}}, "ground_state": {"method": "r²SCAN+U+rVV10", "program": "dft", "energy_above_hull_meV_per_atom": 53, "band_gap_eV": 2.82, "band_gap_with_spin_orbit_eV": 2.66, "magnetic_order": "antiferromagnetic"}, "notes_on_the_results": {"notes": ["The gap with spin–orbit coupling is HSE06's, less the 0.16 eV that the coupling takes from the gap in r²SCAN+U+rVV10 on this structure."]}, "run_times": {"this_property": ["HSE06 single point with band energies (18 atoms, 18 k-points, bands at 6 k-points, spin-polarised): 3.0 min on 16 vCPUs (Intel Xeon)."]}}